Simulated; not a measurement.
{"formula": "Pd3CuGa", "space_group": "Cmcm", "property": "relaxed structure and formation energy", "method": {"name": "r²SCAN", "program": "dft", "known_error": "On alloys and other crystals with few anions or none in our tests, it missed measured formation enthalpies by 0.05 eV per atom and volumes by 1.5% on average. Its competing phases and elements may have used any of our builds. Put on one zero, their energies agreed within 0.13 meV per atom in nine of ten, but about one magnetic run in fifty ended in another state."}, "notes": ["A learned potential took the relaxation's first steps, and DFT finished it. No distortion of lower symmetry was looked for, except any that an order of spins or orbitals brings, so the crystal may be unstable against one.", "The hull is built from a list of measured and predicted phases of these elements, in the same method. Most of those were relaxed by a learned potential and then loosely by DFT, which in a few left the potential's cell as it was.", "In our tests the cohesive energies of 22 transition metals missed by 0.4 eV per atom on average, and a compound carries its elements' errors in proportion.", "The states at the Fermi level are averaged over about 0.1 eV.", "A label such as Pd1 counts that element's sites, in the structure's order.", "The formation energy is relative to fcc Pd (ferromagnetic in r²SCAN, unlike the real metal; the moments lower that metal by about 10 meV per Pd atom), fcc Cu and α-Ga.", "Our list of phases has no other structure of this formula, so none was compared."], "values": {"formation_energy_eV_per_atom": -0.446, "energy_above_hull_meV_per_atom": 6, "cohesive_energy_eV_per_atom": 4.25, "band_gap_eV": 0.0, "states_at_fermi_level_per_eV_per_atom": 0.27, "unenhanced_sommerfeld_coefficient_mJ_per_K2_per_mol_of_atoms": 0.63, "density_g_per_cm3": 10.79, "volume_Å3_per_atom": 13.93, "magnetic_order": "none", "dimensions_of_bonding": 3, "is_polar": false, "nearest_neighbours_Å": {"Pd–Ga": 2.55, "Pd–Cu": 2.56}, "neighbours": {"Pd1": "2 Ga at 2.55 Å, 2 Cu at 2.56 Å and 8 Pd (4 at 2.83 and 4 at 2.92 Å)", "Pd2": "4 Cu (2 at 2.61 and 2 at 2.62 Å), 4 Ga at 2.63 Å and 4 Pd at 2.92 Å", "Pd3": "2 Ga at 2.55 Å, 2 Cu at 2.56 Å and 8 Pd (2 at 2.82, 2 at 2.83 and 4 at 2.92 Å)", "Cu": "8 Pd (4 at 2.56, 2 at 2.61 and 2 at 2.62 Å) and 4 Ga at 2.92 Å", "Ga": "8 Pd (4 at 2.55 and 4 at 2.63 Å) and 4 Cu at 2.92 Å"}, "lowest_mixture_of_other_formulas": [{"formula": "Pd4Cu3Ga", "space_group": "I4/mmm", "share_of_atoms": 0.4, "formation_energy_eV_per_atom": -0.349, "structure_is_from": "Alexandria"}, {"formula": "Pd2Ga", "space_group": "Pnma", "share_of_atoms": 0.3, "formation_energy_eV_per_atom": -0.645, "structure_is_from": "the Materials Project"}, {"formula": "Pd4CuGa", "space_group": "Cmmm", "share_of_atoms": 0.3, "formation_energy_eV_per_atom": -0.398, "structure_is_from": "OQMD"}], "energy_above_that_mixture_meV_per_atom": 6}, "structure": {"cell": {"a": 4.126, "b": 16.369, "c": 4.126}, "sites": [["Pd", "4c", 0, 0.0592, 0.25], ["Pd", "4c", 0, 0.2499, 0.25], ["Pd", "4c", 0, 0.4413, 0.25], ["Cu", "4c", 0, 0.6517, 0.25], ["Ga", "4c", 0, 0.8494, 0.25]], "relaxed_in": "r²SCAN", "before_relaxation": {"source": "a calculated one from the Alexandria database", "space_group": "Cmcm", "cell": {"a": 4.171, "b": 16.565, "c": 4.183}, "sites": [["Pd", "4c", 0, 0.059, 0.25], ["Pd", "4c", 0, 0.2503, 0.25], ["Pd", "4c", 0, 0.4414, 0.25], ["Cu", "4c", 0, 0.6517, 0.25], ["Ga", "4c", 0, 0.8494, 0.25]]}}, "notes_on_the_results": {"notes": ["The relaxed crystal is itself among the listed phases, one from Alexandria.", "No lower state came from starting with parallel spins.", "Its electrons could fill whole bands, but these overlap the next by at least 1.22 eV."]}, "run_times": {"relaxation_and_ground_state": ["The learned potential PET-MAD, first guess at the structure, which DFT may not use (10 atoms): 11 s on 4 vCPUs (Intel Xeon).", "r²SCAN single point, 5 runs (10 atoms): from 13 s (280 k-points, light settings) to 24 s (280 k-points, spin-polarised, light settings) on 4 vCPUs (AMD EPYC), summing to 98 s.", "r²SCAN relaxation, 2 runs (10 atoms): 10 s (270 k-points, 6 steps) and 19 s (576 k-points, 5 steps) on 16 vCPUs (AMD EPYC).", "r²SCAN single point with band energies (10 atoms, 320 k-points, bands at 281 k-points): 10 s on 16 vCPUs (AMD EPYC).", "Together these used 18 vCPU-minutes."]}}